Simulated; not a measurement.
{"formula": "CaY4S4", "space_group": "C2/m", "property": "band gap", "method": {"name": "HSE06, without phonons or spin–orbit coupling", "program": "dft", "known_error": "In our tests HSE06 closed several narrow gaps, of up to 0.3 eV, and an optical one of 0.75 eV. A zero can also be false where the real crystal has a lower symmetry."}, "notes": ["The calculation keeps the crystal's symmetry, so it could miss a gap that needs orbitals or charges to order, or atoms to pair."], "structure": {"cell": {"a": 12.992, "b": 3.893, "c": 9.551, "beta": 120.29}, "sites": [["Ca", "2a", 0, 0, 0], ["Y", "4i", 0.1962, 0, 0.7871], ["Y", "4i", 0.4002, 0, 0.6017], ["S", "4i", 0.1993, 0, 0.3025], ["S", "4i", 0.3954, 0, 0.0967]], "relaxed_in": "r²SCAN", "starting_structure": "a calculated one from the Alexandria database"}, "values": {"band_gap_eV": 0.0}, "ground_state": {"method": "r²SCAN", "program": "dft", "energy_above_hull_meV_per_atom": 38, "band_gap_eV": 0.0, "magnetic_order": "none"}, "run_times": {"this_property": ["HSE06 single point with band energies (9 atoms, 81 k-points, bands at 14 k-points): 23 s on 16 vCPUs (AMD EPYC)."]}}